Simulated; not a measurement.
{"series": "Br on the dangling bonds in a stack of SiO₂ on the polar faces of 4H-SiC", "what_changes": "the site", "about": "These values are gathered from the members' own records, and the series may have further members that aren't given here. A pair of members is compared in the methods that have both. The methods disagree on it if two put it in opposite orders, each by more than any stated margin, and it's otherwise too close to tell if one is within that margin. Signs are counted likewise. A percentage is null where the mean size is within the margin. Agreement between methods doesn't show that they're right.", "quantities": [{"quantity": "the binding energy against the free atoms or radicals, in eV, with the Fermi level at mid-gap in 4H-SiC", "methods_and_checks": ["Plane-wave PAW DFT, with waves that fade out about a cutoff of 510 eV and end at 561, the one k-point (¼, ¼, ¼) and 0.01 eV of Gaussian smearing. The meta-GGA r²SCAN and the screened hybrid HSE06 each relaxed all the atoms, at a fixed lattice. The learned potential PET-MAD proposed the forms. Each defect is in its lowest held charge, and a group such as OH is whole unless a note says otherwise. A layer's band edges are calculated apart, in the same functional on a k-mesh, and lined up by the potential at its inner atoms. They are the bulk material's, and lack a thin layer's confinement, though a monolayer's are those of the lone sheet. A crystal's have r²SCAN's shift from spin–orbit coupling, which nothing else has, and a glass's lie in the tails of its bands. Against 10 measured activation energies of H₂'s reaction with dangling bonds and of the H's loss, with zero-point terms, HSE06 was 0.35 eV off on average (16% of their size). That missed our marks, but beat predicting no change between like cases. The others' mean misses were: HISS 0.36 eV (17%), r²SCAN 0.39 eV (18%). At the Si and Ge of a channel, its barriers counted from H₂ in the gas were on average 0.33 eV too low (21%), and its energies to free an H atom 0.48 eV too high (18%). Some of the measured barriers count from H₂ dissolved in the oxide, which could move that first error by 0.1 eV (6%) either way. Those are all in Si, SiGe, SiC or SiO₂, and no other material's, passivant's or step's energy was checked. r²SCAN's anharmonic X–H stretches were on average 2.6% from 12 measured ones, some of them on free surfaces. That failed our check, as it did no better between like cases than predicting no change. Against 10 measured levels of dangling bonds at Si and SiC under SiO₂, HSE06 was 0.58 eV off on average (28% of the gap). That failed our check, as it did no better between like cases than predicting no change. On Si its +1/0 levels were on average 0.31 eV too low (28%), and its 0/−1 levels 0.13 eV too high (12%). On SiC those of a C adatom over a second-layer C, which may not be the measured centre, were 2.01 eV too high (62%). On the hollow site, which was tried afterwards, its +1/0 level was 0.43 eV too low (13%), and its 0/−1 level 0.92 eV too high (28%). Against 46 measured levels of main-group defects in bulk crystals, placed in the middle of such stacks' channels, HSE06 gave a value for 43, and was 0.13 eV off on average (7% of the gap). That missed our marks, but beat predicting no change between like cases. Against 24 measured levels of transition metals placed likewise, HSE06 was 0.18 eV off on average (13% of the gap). That passed our check. Against 9 measured levels in insulators, which are less surely assigned, HSE06 gave a value for 7, and was 0.54 eV off on average (8% of the insulator's calculated gap), mostly too low. That missed our marks, but beat predicting no change between like cases. Against 36 measured valence offsets at insulators, HSE06 was 0.73 eV off on average (36% of their size), mostly too low. That missed our marks, but beat predicting no change between like cases. HSE06's isotropic hyperfine couplings were a median of 22% from 9 measured ones. That missed our marks, but beat predicting no change between like cases. For SiO₂ on the polar faces of 4H-SiC, the HSE06 barrier for holes from 4H-SiC into amorphous SiO₂, at its (0001) face, is 0.64 eV (23%) under the median of 4 laboratories' measurements, which span 1.1 eV. For SiO₂ on the polar faces of 4H-SiC, the HSE06 barrier for electrons from the valence edge of 4H-SiC into amorphous SiO₂, at its (0001) face, is 0.72 eV (12%) under one laboratory's measurement."], "members": [{"member": "a dangling bond on C, backed by three Si, at H185, 1.0 Å into the 4H-SiC from interface 2, the C face, (000-1), of 4H-SiC under SiO₂", "note": "The stack was built round an H atom at this site, so a larger passivant may have less room than one that was there as the insulator grew.", "HSE06": 0.56, "HISS": 0.52, "r²SCAN": 0.64}, {"member": "a dangling bond on C, backed by three Si, at H187, 0.9 Å into the 4H-SiC from interface 2, the C face, (000-1), of 4H-SiC under SiO₂", "note": "The stack was built round an H atom at this site, so a larger passivant may have less room than one that was there as the insulator grew.", "HSE06": 1.39, "HISS": 1.4, "r²SCAN": 1.48}, {"member": "a dangling bond on Si, backed by three C, at H183, 0.8 Å into the 4H-SiC from interface 1, the Si face, (0001), of 4H-SiC under SiO₂", "note": "At mid-gap HSE06 has the charge +1 when bare, and 0 with the passivant. The stack was built round an H atom at this site, so a larger passivant may have less room than one that was there as the insulator grew.", "HSE06": 1.6, "HISS": 1.65, "r²SCAN": 1.91}, {"member": "a dangling bond on Si, backed by three O, at H189, 4.6 Å into the amorphous SiO₂ from interface 1, the Si face, (0001), of 4H-SiC under SiO₂", "note": "At mid-gap HSE06 has the charge +1 when bare, and 0 with the passivant. The stack was built round an H atom at this site, so a larger passivant may have less room than one that was there as the insulator grew.", "HSE06": 3.29, "HISS": 3.28, "r²SCAN": 3.77}], "agreement": {"margin": 0.05, "all methods": {"on_each_member's_sign": {"agree": 4, "disagree": 0}, "on_each_pair's_order": {"agree": 6, "disagree": 0}}, "HISS against HSE06": {"on_each_member's_sign": {"agree": 4, "disagree": 0}, "on_each_pair's_order": {"agree": 6, "disagree": 0}, "mean_difference": 0.0025, "mean_absolute_difference_as_percent_of_the_mean_size": 1.6, "mean_absolute_difference_in_changes_between_members_as_percent_of_their_mean_size": 3.5}, "r²SCAN against HSE06": {"on_each_member's_sign": {"agree": 4, "disagree": 0}, "on_each_pair's_order": {"agree": 6, "disagree": 0}, "mean_difference": 0.24, "mean_absolute_difference_as_percent_of_the_mean_size": 14.0, "mean_absolute_difference_in_changes_between_members_as_percent_of_their_mean_size": 16.9}}}, {"quantity": "the energy that passivation takes up, in eV, with atoms exchanged with their elements and the Fermi level at mid-gap in 4H-SiC", "methods_and_checks": ["Plane-wave PAW DFT, with waves that fade out about a cutoff of 510 eV and end at 561, the one k-point (¼, ¼, ¼) and 0.01 eV of Gaussian smearing. The meta-GGA r²SCAN and the screened hybrid HSE06 each relaxed all the atoms, at a fixed lattice. The learned potential PET-MAD proposed the forms. Each defect is in its lowest held charge, and a group such as OH is whole unless a note says otherwise. A layer's band edges are calculated apart, in the same functional on a k-mesh, and lined up by the potential at its inner atoms. They are the bulk material's, and lack a thin layer's confinement, though a monolayer's are those of the lone sheet. A crystal's have r²SCAN's shift from spin–orbit coupling, which nothing else has, and a glass's lie in the tails of its bands. Against 10 measured activation energies of H₂'s reaction with dangling bonds and of the H's loss, with zero-point terms, HSE06 was 0.35 eV off on average (16% of their size). That missed our marks, but beat predicting no change between like cases. The others' mean misses were: HISS 0.36 eV (17%), r²SCAN 0.39 eV (18%). At the Si and Ge of a channel, its barriers counted from H₂ in the gas were on average 0.33 eV too low (21%), and its energies to free an H atom 0.48 eV too high (18%). Some of the measured barriers count from H₂ dissolved in the oxide, which could move that first error by 0.1 eV (6%) either way. Those are all in Si, SiGe, SiC or SiO₂, and no other material's, passivant's or step's energy was checked. r²SCAN's anharmonic X–H stretches were on average 2.6% from 12 measured ones, some of them on free surfaces. That failed our check, as it did no better between like cases than predicting no change. Against 10 measured levels of dangling bonds at Si and SiC under SiO₂, HSE06 was 0.58 eV off on average (28% of the gap). That failed our check, as it did no better between like cases than predicting no change. On Si its +1/0 levels were on average 0.31 eV too low (28%), and its 0/−1 levels 0.13 eV too high (12%). On SiC those of a C adatom over a second-layer C, which may not be the measured centre, were 2.01 eV too high (62%). On the hollow site, which was tried afterwards, its +1/0 level was 0.43 eV too low (13%), and its 0/−1 level 0.92 eV too high (28%). Against 46 measured levels of main-group defects in bulk crystals, placed in the middle of such stacks' channels, HSE06 gave a value for 43, and was 0.13 eV off on average (7% of the gap). That missed our marks, but beat predicting no change between like cases. Against 24 measured levels of transition metals placed likewise, HSE06 was 0.18 eV off on average (13% of the gap). That passed our check. Against 9 measured levels in insulators, which are less surely assigned, HSE06 gave a value for 7, and was 0.54 eV off on average (8% of the insulator's calculated gap), mostly too low. That missed our marks, but beat predicting no change between like cases. Against 36 measured valence offsets at insulators, HSE06 was 0.73 eV off on average (36% of their size), mostly too low. That missed our marks, but beat predicting no change between like cases. HSE06's isotropic hyperfine couplings were a median of 22% from 9 measured ones. That missed our marks, but beat predicting no change between like cases. For SiO₂ on the polar faces of 4H-SiC, the HSE06 barrier for holes from 4H-SiC into amorphous SiO₂, at its (0001) face, is 0.64 eV (23%) under the median of 4 laboratories' measurements, which span 1.1 eV. For SiO₂ on the polar faces of 4H-SiC, the HSE06 barrier for electrons from the valence edge of 4H-SiC into amorphous SiO₂, at its (0001) face, is 0.72 eV (12%) under one laboratory's measurement."], "members": [{"member": "a dangling bond on C, backed by three Si, at H185, 1.0 Å into the 4H-SiC from interface 2, the C face, (000-1), of 4H-SiC under SiO₂", "note": "The stack was built round an H atom at this site, so a larger passivant may have less room than one that was there as the insulator grew.", "HSE06": 0.58, "HISS": 0.54, "r²SCAN": 0.51}, {"member": "a dangling bond on C, backed by three Si, at H187, 0.9 Å into the 4H-SiC from interface 2, the C face, (000-1), of 4H-SiC under SiO₂", "note": "The stack was built round an H atom at this site, so a larger passivant may have less room than one that was there as the insulator grew.", "HSE06": -0.25, "HISS": -0.33, "r²SCAN": -0.33}, {"member": "a dangling bond on Si, backed by three C, at H183, 0.8 Å into the 4H-SiC from interface 1, the Si face, (0001), of 4H-SiC under SiO₂", "note": "At mid-gap HSE06 has the charge +1 when bare, and 0 with the passivant. The stack was built round an H atom at this site, so a larger passivant may have less room than one that was there as the insulator grew.", "HSE06": -0.46, "HISS": -0.59, "r²SCAN": -0.77}, {"member": "a dangling bond on Si, backed by three O, at H189, 4.6 Å into the amorphous SiO₂ from interface 1, the Si face, (0001), of 4H-SiC under SiO₂", "note": "At mid-gap HSE06 has the charge +1 when bare, and 0 with the passivant. The stack was built round an H atom at this site, so a larger passivant may have less room than one that was there as the insulator grew.", "HSE06": -2.15, "HISS": -2.22, "r²SCAN": -2.62}], "agreement": {"margin": 0.05, "all methods": {"on_each_member's_sign": {"agree": 4, "disagree": 0}, "on_each_pair's_order": {"agree": 6, "disagree": 0}}, "HISS against HSE06": {"on_each_member's_sign": {"agree": 4, "disagree": 0}, "on_each_pair's_order": {"agree": 6, "disagree": 0}, "mean_difference": -0.08, "mean_absolute_difference_as_percent_of_the_mean_size": 9.3, "mean_absolute_difference_in_changes_between_members_as_percent_of_their_mean_size": 3.3}, "r²SCAN against HSE06": {"on_each_member's_sign": {"agree": 4, "disagree": 0}, "on_each_pair's_order": {"agree": 6, "disagree": 0}, "mean_difference": -0.233, "mean_absolute_difference_as_percent_of_the_mean_size": 27.0, "mean_absolute_difference_in_changes_between_members_as_percent_of_their_mean_size": 17.0}}}]}